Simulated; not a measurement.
{"formula": "Ca2MgGe2O7", "space_group": "P-42_1m", "property": "band gap", "method": {"name": "HSE06, without phonons or spin–orbit coupling, but for the values that name the coupling", "program": "dft"}, "notes": ["HSE06's band edges were sought on its k-mesh, at points where the ground state's bands lie at or near their edges, and where its own levels pointed to a narrower gap. So a place that symmetry doesn't fix is usually taken from those bands, and is only rough.", "Coordinates of k are in the reciprocal axes of the conventional cell."], "values": {"band_gap_eV": 5.4, "gap_type": "indirect", "valence_top_at": "near k = (0.33, 0.3, 0.5)", "conduction_bottom_at": "Γ", "least_direct_gap_eV": 5.51, "least_direct_gap_at": "Γ", "band_gap_with_spin_orbit_eV": 5.39}, "structure": {"cell": {"a": 7.982, "c": 5.143}, "sites": [["Ca", "4e", 0.1664, 0.6664, 0.4896], ["Mg", "2a", 0, 0, 0], ["Ge", "4e", 0.3554, 0.8554, 0.0595], ["O", "2c", 0, 0.5, 0.7952], ["O", "4e", 0.3605, 0.8605, 0.7246], ["O", "8f", 0.0864, 0.1726, 0.7775]], "relaxed_in": "r²SCAN", "starting_structure": "a calculated one from the Open Quantum Materials Database"}, "ground_state": {"method": "r²SCAN", "program": "dft", "energy_above_hull_meV_per_atom": 54, "band_gap_eV": 4.32, "magnetic_order": "none"}, "notes_on_the_results": {"notes": ["The gap with spin–orbit coupling is HSE06's, less the 0.01 eV that the coupling takes from the gap in r²SCAN on this structure."], "on_the_method": {"known_error": "In our tests on crystals other than halides to which it gave 4 to 6 eV, HSE06 missed 14 measured band gaps by 0.4 eV on average, nearly always too narrow, and 28 edges of absorption by as much, either way."}}, "run_times": {"this_property": ["HSE06 single point with band energies (24 atoms, 16 k-points, bands at 1 k-point): 27 s on 16 vCPUs (AMD EPYC).", "r²SCAN+SOC single point with band energies (24 atoms, 24 k-points, with a search for the band edges over many further k-points): 1.9 min on 16 vCPUs (AMD EPYC).", "Together these used 38 vCPU-minutes.", "Of these, the runs added for a study of the band edges with spin–orbit coupling (methods run: r²SCAN+SOC) used 30 vCPU-minutes.", "A calculation may also rest on runs that weren't added for it."]}}